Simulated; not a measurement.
{"material": "β-AlGaO₃/β-Al₁.₅Ga₀.₅O₃ on β-AlGaO₃(010)", "family": "junctions of β-Ga₂O₃'s alloys", "design": {"substrate": "beta-AlGaO3", "face": "010", "first": "beta-AlGaO3", "second": "beta-Al1.5Ga0.5O3"}, "junction": "β-AlGaO₃/β-Al₁.₅Ga₀.₅O₃ on β-AlGaO₃(010)", "structure": "β-gallia", "substrate": "β-AlGaO₃", "face": "(010)", "method": {"program": "dft", "version": "0.2.0 for most permittivities and relaxations of superlattices", "settings": "PAW at 520 eV. Each layer is relaxed in r²SCAN as a strained bulk crystal. Its band edges are those of a dielectric-dependent hybrid, which is PBE0 with its share of exact exchange set once to the inverse of the layer's electronic permittivity in r²SCAN. r²SCAN adds the shifts from a finer k-mesh and from spin–orbit coupling. The potentials at the atoms of an r²SCAN superlattice line up the two layers, whose middles are held while the interfaces relax, and the barriers are the mean of its two interfaces'."}, "check_against_measurements": {"summary": "The barrier for electrons was compared with 10 measured junctions of β-(Al,Ga)₂O₃ on β-Ga₂O₃ (Bhuiyan et al., 2020, 2021 and 2023; Wakabayashi et al., 2018), each a valence offset from photoemission plus measured gaps, with up to 52% Al, which was rounded to eighths. Its mean error was 0.07 eV in a value and 0.12 eV in a change between two junctions, but nine of the ten come from one laboratory and are uncertain by 0.15 to 0.2 eV, and four are on (100), which isn't offered here since its calculated value depends by up to 0.2 eV on where the alloy's cell is cut. The barrier for holes, on which the type of alignment rests, failed its check, and the face's effect, alloys with In or more Al, other substrates and the gaps are unchecked.", "properties": {"barrier for electrons": {"bar": "met", "least_change_taken_as_resolved": "0.2 eV"}}, "failed": {"barrier for holes": "an error in a change of 0.133 eV, against a bar of 0.06 and 0.125 for predicting no change"}}, "warnings": "An alloy is one small ordered cell, the interfaces are undoped, and the atoms don't vibrate. Whether a layer could be grown, or would relax its strain, separate or take another structure, is untested.", "definitions": "The barrier for electrons is the second layer's conduction edge less the first's, and that for holes is the first's valence edge less the second's. Of the four methods, the last is the result, and the only one that the check against measurements speaks of. The substrate only sets the lattice in the plane. Strain is positive under tension, against a lattice that in an alloy is interpolated linearly between calculated ones.", "barriers_from_the_first_layer_into_the_second_eV": {"r²SCAN": {"electrons": 0.376, "holes": -0.011}, "HSE06": {"electrons": 0.346, "holes": -0.002}, "dielectric-dependent hybrid": {"electrons": 0.406, "holes": 0.115}, "that hybrid with spin–orbit coupling": {"electrons": 0.406, "holes": 0.115}}, "calculated_alignment": "straddling (type I)", "layers": [{"material": "β-AlGaO₃", "is_an_ordered_model_of_an_alloy": true, "strains_along_the_cell_vectors_in_the_plane_percent": [0.0, 0.0], "principal_strains_in_the_plane_percent": [-0.0, 0.0], "strain_along_the_growth_percent": -0.76, "mean_bonds_A": {"Al–O": 1.927, "Ga–O in tetrahedra": 1.84}, "electronic_permittivity_r2scan": 3.34, "share_of_exact_exchange": 0.3, "orbitals_of_the_edges_r2scan": {"valence": {"O 2p": 0.981, "Ga 4p": 0.007}, "conduction": {"O 2s": 0.31, "O 2p": 0.059, "Al 3s": 0.195, "Ga 4s": 0.426, "Ga 4p": 0.009}}, "gap_eV": {"r²SCAN": 3.986, "HSE06": 5.139, "dielectric-dependent hybrid": 6.405, "that hybrid with spin–orbit coupling": 6.405}, "structure_before_relaxing_A": {"symbols": ["O", "O", "O", "O", "O", "O", "O", "O", "O", "O", "O", "O", "Al", "Al", "Al", "Al", "Ga", "Ga", "Ga", "Ga"], "cell": [[5.714, 0.0, 0.0], [-2.896094, 11.677226, 0.0], [0.0, 0.0, 2.974]], "positions": [[0.150684, 1.926742, 0.0], [2.715958, 2.02016, 0.0], [0.032035, 5.791904, 0.0], [2.78587, 5.885322, 0.0], [0.101948, 9.657066, 0.0], [2.667221, 9.750483, 0.0], [4.233918, 0.046709, 1.487], [1.549995, 3.818453, 1.487], [4.115268, 3.911871, 1.487], [-1.297363, 7.765355, 1.487], [1.267911, 7.858773, 1.487], [-1.416012, 11.630517, 1.487], [2.935132, 3.970257, 0.0], [-0.117226, 7.706969, 0.0], [1.330821, 1.868356, 1.487], [1.487085, 9.80887, 1.487], [4.281982, 1.05095, 0.0], [-1.464076, 10.626275, 0.0], [-0.016029, 4.787663, 1.487], [2.833934, 6.889563, 1.487]]}, "structure_after_relaxing_A": {"symbols": ["O", "O", "O", "O", "O", "O", "O", "O", "O", "O", "O", "O", "Al", "Al", "Al", "Al", "Ga", "Ga", "Ga", "Ga"], "cell": [[5.714, 0.0, 0.0], [-2.896094, 11.677226, 0.0], [0.0, 0.0, 2.9515]], "positions": [[0.190541, 1.925384, -0.0], [2.701539, 2.04599, 0.0], [0.028913, 5.857295, -0.0], [2.788993, 5.81993, 0.0], [0.116366, 9.631236, -0.0], [2.627364, 9.751842, -0.0], [4.23704, -0.018682, 1.47575], [1.564414, 3.792623, 1.47575], [4.075411, 3.913229, 1.47575], [-1.257506, 7.763997, 1.47575], [1.253492, 7.884603, 1.47575], [-1.419134, 11.695908, 1.47575], [2.910021, 3.966906, -0.0], [-0.092116, 7.71032, 0.0], [1.355932, 1.871707, 1.47575], [1.461974, 9.805519, 1.47575], [4.291152, 1.06268, 0.0], [-1.473246, 10.614546, -0.0], [-0.025199, 4.775933, 1.47575], [2.843104, 6.901293, 1.47575]]}}, {"material": "β-Al₁.₅Ga₀.₅O₃", "is_an_ordered_model_of_an_alloy": true, "strains_along_the_cell_vectors_in_the_plane_percent": [0.83, 0.94], "principal_strains_in_the_plane_percent": [0.82, 0.98], "strain_along_the_growth_percent": -0.81, "mean_bonds_A": {"Al–O": 1.934, "Al–O in tetrahedra": 1.776, "Ga–O in tetrahedra": 1.843}, "electronic_permittivity_r2scan": 3.16, "share_of_exact_exchange": 0.316, "orbitals_of_the_edges_r2scan": {"valence": {"O 2p": 0.98, "Al 3p": 0.01}, "conduction": {"O 2s": 0.294, "O 2p": 0.087, "Al 3s": 0.256, "Al 3p": 0.016, "Ga 4s": 0.339, "Ga 4p": 0.007}}, "gap_eV": {"r²SCAN": 4.351, "HSE06": 5.483, "dielectric-dependent hybrid": 6.927, "that hybrid with spin–orbit coupling": 6.927}, "structure_before_relaxing_A": {"symbols": ["O", "O", "O", "O", "O", "O", "O", "O", "O", "O", "O", "O", "Al", "Al", "Al", "Al", "Al", "Al", "Ga", "Ga"], "cell": [[5.714, 0.0, 0.0], [-2.896094, 11.677226, 0.0], [0.0, 0.0, 2.926268]], "positions": [[0.150684, 1.926742, 0.0], [2.715958, 2.02016, 0.0], [0.032035, 5.791904, 0.0], [2.78587, 5.885322, 0.0], [0.101948, 9.657066, 0.0], [2.667221, 9.750483, 0.0], [4.233918, 0.046709, 1.463134], [1.549995, 3.818453, 1.463134], [4.115268, 3.911871, 1.463134], [-1.297363, 7.765355, 1.463134], [1.267911, 7.858773, 1.463134], [-1.416012, 11.630517, 1.463134], [2.935132, 3.970257, 0.0], [-0.117226, 7.706969, 0.0], [1.330821, 1.868356, 1.463134], [1.487085, 9.80887, 1.463134], [4.281982, 1.05095, 0.0], [-1.464076, 10.626275, 0.0], [-0.016029, 4.787663, 1.463134], [2.833934, 6.889563, 1.463134]]}, "structure_after_relaxing_A": {"symbols": ["O", "O", "O", "O", "O", "O", "O", "O", "O", "O", "O", "O", "Al", "Al", "Al", "Al", "Al", "Al", "Ga", "Ga"], "cell": [[5.714, 0.0, 0.0], [-2.896094, 11.677226, 0.0], [0.0, 0.0, 2.918058]], "positions": [[0.167461, 1.833199, 0.0], [2.736885, 1.990465, 0.0], [0.03621, 5.873485, -0.0], [2.781696, 5.80374, 0.0], [0.08102, 9.68676, 0.0], [2.650445, 9.844027, 0.0], [4.229823, 0.071878, 1.459029], [1.555497, 3.74976, 1.459029], [4.083015, 3.894472, 1.459029], [-1.265109, 7.782753, 1.459029], [1.262408, 7.927465, 1.459029], [-1.411918, 11.605348, 1.459029], [2.902474, 3.932885, 0.0], [-0.084568, 7.744341, 0.0], [1.354828, 1.802292, 1.459029], [1.463078, 9.874934, 1.459029], [4.290747, 1.055165, 0.0], [-1.472841, 10.622061, 0.0], [-0.020354, 4.770742, 1.459029], [2.83826, 6.906484, 1.459029]]}}], "superlattice": {"thicknesses_A": {"β-Al₁.₅Ga₀.₅O₃": 10.2, "β-AlGaO₃": 10.3}, "atoms_held": [2, 5, 9, 12, 16, 19, 22, 25, 29, 32, 36, 39, 44, 47, 50, 53, 58, 61, 64, 67, 71, 74, 78, 81, 85, 88, 93, 96, 100, 103, 107, 110, 113, 116, 121, 124, 127, 130, 135, 138], "structure_before_relaxing_A": {"symbols": ["O", "O", "O", "O", "O", "O", "O", "O", "O", "O", "O", "O", "O", "O", "O", "O", "O", "O", "O", "O", "O", "O", "O", "O", "O", "O", "O", "O", "O", "O", "O", "O", "O", "O", "O", "O", "O", "O", "O", "O", "O", "O", "Al", "Al", "Al", "Al", "Al", "Al", "Al", "Al", "Al", "Al", "Al", "Al", "Al", "Al", "Al", "Al", "Al", "Al", "Al", "Al", "Al", "Ga", "Ga", "Ga", "Ga", "Ga", "Ga", "Ga", "O", "O", "O", "O", "O", "O", "O", "O", "O", "O", "O", "O", "O", "O", "O", "O", "O", "O", "O", "O", "O", "O", "O", "O", "O", "O", "O", "O", "O", "O", "O", "O", "O", "O", "O", "O", "O", "O", "O", "O", "O", "O", "Al", "Al", "Al", "Al", "Al", "Al", "Al", "Al", "Al", "Al", "Al", "Al", "Al", "Al", "Ga", "Ga", "Ga", "Ga", "Ga", "Ga", "Ga", "Ga", "Ga", "Ga", "Ga", "Ga", "Ga", "Ga"], "cell": [[5.714, 0.0, 0.0], [-2.896094, 11.677226, 0.0], [0.0, 0.0, 20.543453]], "positions": [[0.167461, 1.833199, 0.0], [0.167461, 1.833199, 2.918058], [0.167461, 1.833199, 5.836116], [0.167461, 1.833199, 8.754174], [2.736885, 1.990465, 2.918058], [2.736885, 1.990465, 5.836116], [2.736885, 1.990465, 8.754174], [0.03621, 5.873485, 0.0], [0.03621, 5.873485, 2.918058], [0.03621, 5.873485, 5.836116], [0.03621, 5.873485, 8.754174], [2.781696, 5.80374, 2.918058], [2.781696, 5.80374, 5.836116], [2.781696, 5.80374, 8.754174], [0.08102, 9.68676, 0.0], [0.08102, 9.68676, 2.918058], [0.08102, 9.68676, 5.836116], [0.08102, 9.68676, 8.754174], [2.650445, 9.844027, 2.918058], [2.650445, 9.844027, 5.836116], [2.650445, 9.844027, 8.754174], [4.229823, 0.071878, 1.459029], [4.229823, 0.071878, 4.377087], [4.229823, 0.071878, 7.295145], [1.555497, 3.74976, 1.459029], [1.555497, 3.74976, 4.377087], [1.555497, 3.74976, 7.295145], [1.555497, 3.74976, 10.213203], [4.083015, 3.894472, 1.459029], [4.083015, 3.894472, 4.377087], [4.083015, 3.894472, 7.295145], [-1.265109, 7.782753, 1.459029], [-1.265109, 7.782753, 4.377087], [-1.265109, 7.782753, 7.295145], [-1.265109, 7.782753, 10.213203], [1.262408, 7.927465, 1.459029], [1.262408, 7.927465, 4.377087], [1.262408, 7.927465, 7.295145], [-1.411918, 11.605348, 1.459029], [-1.411918, 11.605348, 4.377087], [-1.411918, 11.605348, 7.295145], [-1.411918, 11.605348, 10.213203], [2.902474, 3.932885, 0.0], [2.902474, 3.932885, 2.918058], [2.902474, 3.932885, 5.836116], [2.902474, 3.932885, 8.754174], [-0.084568, 7.744341, 2.918058], [-0.084568, 7.744341, 5.836116], [-0.084568, 7.744341, 8.754174], [1.354828, 1.802292, 1.459029], [1.354828, 1.802292, 4.377087], [1.354828, 1.802292, 7.295145], [1.463078, 9.874934, 1.459029], [1.463078, 9.874934, 4.377087], [1.463078, 9.874934, 7.295145], [1.463078, 9.874934, 10.213203], [4.290747, 1.055165, 0.0], [4.290747, 1.055165, 2.918058], [4.290747, 1.055165, 5.836116], [4.290747, 1.055165, 8.754174], [-1.472841, 10.622061, 2.918058], [-1.472841, 10.622061, 5.836116], [-1.472841, 10.622061, 8.754174], [-0.020354, 4.770742, 1.459029], [-0.020354, 4.770742, 4.377087], [-0.020354, 4.770742, 7.295145], [2.83826, 6.906484, 1.459029], [2.83826, 6.906484, 4.377087], [2.83826, 6.906484, 7.295145], [2.83826, 6.906484, 10.213203], [0.190541, 1.925384, 11.688953], [0.190541, 1.925384, 14.640453], [0.190541, 1.925384, 17.591953], [2.701539, 2.04599, 11.688953], [2.701539, 2.04599, 14.640453], [2.701539, 2.04599, 17.591953], [2.701539, 2.04599, 0.0], [0.028913, 5.857295, 11.688953], [0.028913, 5.857295, 14.640453], [0.028913, 5.857295, 17.591953], [2.788993, 5.81993, 11.688953], [2.788993, 5.81993, 14.640453], [2.788993, 5.81993, 17.591953], [2.788993, 5.81993, 0.0], [0.116366, 9.631236, 11.688953], [0.116366, 9.631236, 14.640453], [0.116366, 9.631236, 17.591953], [2.627364, 9.751842, 11.688953], [2.627364, 9.751842, 14.640453], [2.627364, 9.751842, 17.591953], [2.627364, 9.751842, 0.0], [1.340946, 11.658544, 10.213203], [1.340946, 11.658544, 13.164703], [1.340946, 11.658544, 16.116203], [1.340946, 11.658544, 19.067703], [1.564414, 3.792623, 13.164703], [1.564414, 3.792623, 16.116203], [1.564414, 3.792623, 19.067703], [4.075411, 3.913229, 10.213203], [4.075411, 3.913229, 13.164703], [4.075411, 3.913229, 16.116203], [4.075411, 3.913229, 19.067703], [-1.257506, 7.763997, 13.164703], [-1.257506, 7.763997, 16.116203], [-1.257506, 7.763997, 19.067703], [1.253492, 7.884603, 10.213203], [1.253492, 7.884603, 13.164703], [1.253492, 7.884603, 16.116203], [1.253492, 7.884603, 19.067703], [1.47696, 0.018682, 13.164703], [1.47696, 0.018682, 16.116203], [1.47696, 0.018682, 19.067703], [2.910021, 3.966906, 11.688953], [2.910021, 3.966906, 14.640453], [2.910021, 3.966906, 17.591953], [-0.092116, 7.71032, 11.688953], [-0.092116, 7.71032, 14.640453], [-0.092116, 7.71032, 17.591953], [-0.092116, 7.71032, 0.0], [1.355932, 1.871707, 10.213203], [1.355932, 1.871707, 13.164703], [1.355932, 1.871707, 16.116203], [1.355932, 1.871707, 19.067703], [1.461974, 9.805519, 13.164703], [1.461974, 9.805519, 16.116203], [1.461974, 9.805519, 19.067703], [4.291152, 1.06268, 11.688953], [4.291152, 1.06268, 14.640453], [4.291152, 1.06268, 17.591953], [-1.473246, 10.614546, 11.688953], [-1.473246, 10.614546, 14.640453], [-1.473246, 10.614546, 17.591953], [-1.473246, 10.614546, 0.0], [-0.025199, 4.775933, 10.213203], [-0.025199, 4.775933, 13.164703], [-0.025199, 4.775933, 16.116203], [-0.025199, 4.775933, 19.067703], [2.843104, 6.901293, 13.164703], [2.843104, 6.901293, 16.116203], [2.843104, 6.901293, 19.067703]]}, "structure_after_relaxing_A": {"symbols": ["O", "O", "O", "O", "O", "O", "O", "O", "O", "O", "O", "O", "O", "O", "O", "O", "O", "O", "O", "O", "O", "O", "O", "O", "O", "O", "O", "O", "O", "O", "O", "O", "O", "O", "O", "O", "O", "O", "O", "O", "O", "O", "Al", "Al", "Al", "Al", "Al", "Al", "Al", "Al", "Al", "Al", "Al", "Al", "Al", "Al", "Al", "Al", "Al", "Al", "Al", "Al", "Al", "Ga", "Ga", "Ga", "Ga", "Ga", "Ga", "Ga", "O", "O", "O", "O", "O", "O", "O", "O", "O", "O", "O", "O", "O", "O", "O", "O", "O", "O", "O", "O", "O", "O", "O", "O", "O", "O", "O", "O", "O", "O", "O", "O", "O", "O", "O", "O", "O", "O", "O", "O", "O", "O", "Al", "Al", "Al", "Al", "Al", "Al", "Al", "Al", "Al", "Al", "Al", "Al", "Al", "Al", "Ga", "Ga", "Ga", "Ga", "Ga", "Ga", "Ga", "Ga", "Ga", "Ga", "Ga", "Ga", "Ga", "Ga"], "cell": [[5.714, 0.0, 0.0], [-2.896094, 11.677226, 0.0], [0.0, 0.0, 20.543453]], "positions": [[0.161267, 1.851447, -0.007427], [0.160452, 1.847773, 2.920877], [0.167461, 1.833199, 5.836116], [0.159585, 1.854613, 8.752557], [2.739609, 1.997396, 2.917397], [2.736885, 1.990465, 5.836116], [2.74066, 2.001832, 8.759217], [0.034288, 5.860874, -0.01297], [0.034606, 5.867835, 2.915257], [0.03621, 5.873485, 5.836116], [0.033041, 5.869002, 8.758498], [2.784171, 5.804175, 2.916406], [2.781696, 5.80374, 5.836116], [2.78531, 5.808889, 8.758725], [0.120611, 9.643119, -0.012459], [0.080028, 9.682589, 2.911293], [0.08102, 9.68676, 5.836116], [0.077257, 9.675491, 8.758651], [2.651147, 9.837034, 2.916716], [2.650445, 9.844027, 5.836116], [2.658696, 9.821818, 8.752506], [4.236852, 0.063122, 1.455218], [4.229823, 0.071878, 4.377087], [4.231525, 0.068419, 7.292763], [1.557968, 3.754645, 1.453998], [1.555497, 3.74976, 4.377087], [1.557067, 3.75235, 7.293822], [1.559721, 3.771632, 10.210455], [4.081724, 3.899222, 1.451203], [4.083015, 3.894472, 4.377087], [4.082462, 3.897682, 7.296975], [-1.261831, 7.774204, 1.449949], [-1.265109, 7.782753, 4.377087], [-1.264824, 7.780011, 7.296407], [-1.260916, 7.772521, 10.228632], [1.258952, 7.90845, 1.467166], [1.262408, 7.927465, 4.377087], [1.260701, 7.925232, 7.293309], [-1.409578, 11.645955, 1.510323], [-1.411918, 11.605348, 4.377087], [-1.413523, 11.608352, 7.29273], [-1.41538, 11.651692, 10.167356], [2.910142, 3.942239, -0.014245], [2.906197, 3.935131, 2.91658], [2.902474, 3.932885, 5.836116], [2.906215, 3.942881, 8.759891], [-0.084178, 7.735169, 2.913462], [-0.084568, 7.744341, 5.836116], [-0.088738, 7.734528, 8.759509], [1.349578, 1.825273, 1.45943], [1.354828, 1.802292, 4.377087], [1.353238, 1.80859, 7.294975], [1.458291, 9.857132, 1.463741], [1.463078, 9.874934, 4.377087], [1.46472, 9.869011, 7.295744], [1.462467, 9.840025, 10.208266], [4.290208, 1.055067, -0.000204], [4.289831, 1.05477, 2.914956], [4.290747, 1.055165, 5.836116], [4.29038, 1.059303, 8.746069], [-1.47347, 10.615759, 2.928121], [-1.472841, 10.622061, 5.836116], [-1.472601, 10.618136, 8.745839], [-0.020281, 4.768763, 1.452999], [-0.020354, 4.770742, 4.377087], [-0.019638, 4.770628, 7.296449], [2.839951, 6.902492, 1.451941], [2.83826, 6.906484, 4.377087], [2.837465, 6.906323, 7.296533], [2.840559, 6.904199, 10.224368], [0.198253, 1.902955, 11.686762], [0.190541, 1.925384, 14.640453], [0.190649, 1.917404, 17.591226], [2.698154, 2.034871, 11.692747], [2.701539, 2.04599, 14.640453], [2.700818, 2.041304, 17.585856], [2.742613, 2.0022, -0.01441], [0.033128, 5.862313, 11.693463], [0.028913, 5.857295, 14.640453], [0.031906, 5.857835, 17.590304], [2.785358, 5.815448, 11.693215], [2.788993, 5.81993, 14.640453], [2.78703, 5.814668, 17.589338], [2.786479, 5.807134, -0.012903], [0.119824, 9.642448, 11.693077], [0.116366, 9.631236, 14.640453], [0.11918, 9.637457, 17.59154], [2.620094, 9.77378, 11.687019], [2.627364, 9.751842, 14.640453], [2.620353, 9.765518, 17.594823], [2.620963, 9.770236, -0.006035], [1.337482, 11.703159, 10.167512], [1.339268, 11.662171, 13.162055], [1.340946, 11.658544, 16.116203], [1.343298, 11.696055, 19.120139], [1.562543, 3.790017, 13.162625], [1.564414, 3.792623, 16.116203], [1.560618, 3.773462, 19.076011], [4.079274, 3.904149, 10.228545], [4.075716, 3.911028, 13.166041], [4.075411, 3.913229, 16.116203], [4.078627, 3.906068, 19.058248], [-1.257974, 7.766673, 13.166487], [-1.257506, 7.763997, 16.116203], [-1.258892, 7.768138, 19.060056], [1.258422, 7.907081, 10.210431], [1.255358, 7.887563, 13.163018], [1.253492, 7.884603, 16.116203], [1.255998, 7.890271, 19.063432], [1.478738, 0.014531, 13.161881], [1.47696, 0.018682, 16.116203], [1.485574, 0.00801, 19.062806], [2.905938, 3.957618, 11.694274], [2.910021, 3.966906, 14.640453], [2.910844, 3.958527, 17.587255], [-0.088336, 7.719721, 11.694577], [-0.092116, 7.71032, 14.640453], [-0.088269, 7.712545, 17.590843], [-0.084719, 7.719479, -0.013907], [1.355413, 1.836428, 10.208019], [1.357173, 1.865757, 13.165219], [1.355932, 1.871707, 16.116203], [1.352029, 1.853695, 19.071942], [1.460901, 9.811587, 13.164526], [1.461974, 9.805519, 16.116203], [1.457303, 9.828182, 19.068459], [4.290627, 1.058874, 11.680059], [4.291152, 1.06268, 14.640453], [4.289816, 1.05464, 17.603887], [-1.472717, 10.618876, 11.67967], [-1.473246, 10.614546, 14.640453], [-1.473803, 10.611731, 17.587356], [-1.474121, 10.61512, 0.000169], [-0.022763, 4.773335, 10.224313], [-0.025809, 4.775721, 13.166057], [-0.025199, 4.775933, 16.116203], [-0.023134, 4.771875, 19.060644], [2.843761, 6.901171, 13.165917], [2.843104, 6.901293, 16.116203], [2.842891, 6.899576, 19.062059]]}}, "run_times": ["r²SCAN relaxation of a strained layer in the DFT code, 2 runs (20 atoms): 17 to 23 s each on 16 vCPUs (AMD EPYC).", "r²SCAN bands and permittivity of a strained layer in the DFT code, 2 runs (20 atoms): 76 to 113 s each on 16 vCPUs (Intel Xeon).", "r²SCAN, HSE06, dielectric-dependent hybrid and spin–orbit levels of a strained layer in the DFT code, 2 runs (20 atoms): 43 to 72 s each on 16 vCPUs (AMD EPYC, Intel Xeon).", "r²SCAN relaxation of the superlattice (140 atoms): 79 s on 16 vCPUs (AMD EPYC)."]}